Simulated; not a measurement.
{"formula": "NpCu2Ge2", "space_group": "I4/mmm", "property": "relaxed structure and formation energy", "method": {"name": "r²SCAN", "program": "dft", "known_error": "On compounds of Pa to Cm in our tests, with or without rVV10, it missed over 50 measured formation enthalpies by 0.07 to 0.08 eV per atom and 147 volumes by 2.2% on average."}, "notes": ["A learned potential took the relaxation's first steps, and DFT finished it. No distortion of lower symmetry was looked for, except any that an order of spins or orbitals brings, so the crystal may be unstable against one.", "The values with spin–orbit coupling rest on a further run, with no atom moved and the spins started along c. All the others leave it out. With Pa to Cm we haven't tested the coupling's effect on the formation energy, which can differ much between functionals.", "The hull is built from a list of measured and predicted phases of these elements, in the same method. Most of those were relaxed by a learned potential and then loosely by DFT, which in a few left the potential's cell as it was.", "In our tests the cohesive energies of 22 transition metals missed by 0.4 eV per atom on average, and a compound carries its elements' errors in proportion.", "In our tests the cohesive energies of Th to Cm missed by up to 1 eV per atom.", "The states at the Fermi level are averaged over about 0.1 eV.", "The formation energy is relative to α-Np, fcc Cu and diamond Ge.", "Our list of phases has no other structure of this formula, so none was compared.", "A partly filled 5f shell has several states in r²SCAN, and a calculation can end in one that is up to 0.1 eV per atom above the lowest, with another gap and another ranking of the magnetic orders. In our tests, r²SCAN's volumes for metals with moments on uranium, plutonium or americium ran from 6% too small to 15% too large.", "The moments on neptunium are the spins alone, without the orbital moment, which opposes the spin and is usually as large or larger. The real moments on neptunium, and their order, may be quite different, and in many such metals they vanish.", "Neptunium has no stable isotope, so this crystal is radioactive.", "r²SCAN can give a metal moments that are too large, or that the real one lacks, and can choose the wrong order."], "caution": "Some of these results are doubtful; see the notes after them.", "values": {"formation_energy_eV_per_atom": -0.452, "energy_above_hull_meV_per_atom": 0, "cohesive_energy_eV_per_atom": 4.43, "band_gap_eV": 0.0, "states_at_fermi_level_per_eV_per_atom": 0.26, "unenhanced_sommerfeld_coefficient_mJ_per_K2_per_mol_of_atoms": 0.61, "density_g_per_cm3": 9.85, "volume_Å3_per_atom": 17.17, "magnetic_order": "antiferromagnetic", "kind_of_order_is_decided_in_this_method": true, "net_moment_μB_per_formula_unit": 0.0, "formation_energy_with_spin_orbit_eV_per_atom": -0.426, "band_gap_with_spin_orbit_eV": 0.0, "states_at_fermi_level_with_spin_orbit_per_eV_per_atom": 0.28, "dimensions_of_bonding": 3, "is_polar": false, "nearest_neighbours_Å": {"Cu–Ge": 2.43, "Np–Ge": 3.15}, "neighbours": {"Np": "8 Ge at 3.15 Å and 8 Cu at 3.28 Å", "Cu": "4 Ge at 2.43 Å, 4 Cu at 2.89 Å and 4 Np at 3.28 Å", "Ge": "4 Cu at 2.43 Å, 1 Ge at 2.50 Å and 4 Np at 3.15 Å"}, "lowest_mixture_of_other_formulas": [{"formula": "Np3Cu4Ge4", "space_group": "Immm", "share_of_atoms": 0.733, "formation_energy_eV_per_atom": -0.493, "structure_is_by_analogy": true}, {"formula": "Cu", "share_of_atoms": 0.133}, {"formula": "Ge", "share_of_atoms": 0.133}], "energy_above_that_mixture_meV_per_atom": -91}, "structure": {"cell": {"a": 4.09, "c": 10.265}, "sites": [["Np", "2a", 0, 0, 0], ["Cu", "4d", 0, 0.5, 0.25], ["Ge", "4e", 0, 0, 0.3784]], "relaxed_in": "r²SCAN", "before_relaxation": {"source": "a calculated one from the Materials Project", "space_group": "I4/mmm", "cell": {"a": 4.003, "c": 10.443}, "sites": [["Np", "2a", 0, 0, 0], ["Cu", "4d", 0, 0.5, 0.25], ["Ge", "4e", 0, 0, 0.3827]]}}, "notes_on_the_results": {"notes": ["The relaxed crystal is itself among the listed phases, one from the Materials Project, and the Materials Project or the COD lists a sample in its space group.", "In its magnetic order, a distortion shifts atoms by up to 0.02 Å, which is averaged out in the structure that is given.", "Its electrons could fill whole bands, but these overlap the next by at least 1.44 eV. DFT can miss strong correlation in the 5f bands of neptunium, so the real states at the Fermi level may be quite different."]}, "run_times": {"relaxation_and_ground_state": ["r²SCAN single point, 7 runs (spin-polarised): from 14 s (5 atoms, 128 k-points) to 54 s (5 atoms, 1,125 k-points) on 4 vCPUs (AMD EPYC), summing to 3.9 min.", "r²SCAN single point, 4 runs (10 atoms, spin-polarised): from 27 s (288 k-points, light settings) to 94 s (525 k-points) on 16 vCPUs (AMD EPYC), summing to 4.4 min.", "r²SCAN relaxation (5 atoms, 512 k-points, spin-polarised, 5 steps): 1.8 min on 4 vCPUs (AMD EPYC).", "r²SCAN relaxation, 2 runs (10 atoms, 240 k-points, spin-polarised): 1.8 min (6 steps) and 2.2 min (5 steps) on 16 vCPUs (AMD EPYC).", "r²SCAN single point with band energies (10 atoms, 525 k-points, bands at 369 k-points, spin-polarised): 1.9 min on 16 vCPUs (AMD EPYC).", "r²SCAN single point with density of states (10 atoms, 135 k-points, 1,080-point k-mesh for the density of states, spin-polarised): 43 s on 16 vCPUs (AMD EPYC).", "r²SCAN+SOC single point with density of states (10 atoms, 135 k-points, 1,080-point k-mesh for the density of states): 7.9 min on 16 vCPUs (AMD EPYC).", "Together these used 5.4 vCPU-hours."]}}